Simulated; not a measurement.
{"formula": "CoPd8", "space_group": "I4/mmm", "property": "surface energy and work function", "of": {"face": "(3 0 1)", "termination": "CoPd8, with CoPd8 at 2.24 Å beneath it as cut"}, "method": {"name": "r²SCAN on a slab", "program": "dft", "known_error": "In our r²SCAN tests on four faces of Fe and Ni, work functions were 0.25 to 1.0 eV too low, and Fe's mean surface energy matched measurement; other magnets' are untested."}, "notes": ["The slab was started in the crystal's magnetic order, and no other was tried at the face.", "The surface stress is rough: in our test on one face of a metal, it went from 0.8 to 1.9 N/m with the mesh and the thickness.", "The moments are sizes, for each element's outermost atoms, however deep those lie. Each is within a sphere whose radius is about 0.4 of its atom's shortest bond, so a change in that bond at the face changes the value by that alone.", "The cut breaks 35.7 Pd–Pd (2.69 to 2.81 Å) and 10.2 Co–Pd (2.72 Å) bonds per nm², for the two new faces together.", "The slab is bare and stoichiometric. A learned potential (PET-OMat) chose its cut and starting positions, from which r²SCAN relaxed it. A reconstruction may have been missed, and no other thickness was tried.", "The remaining notes are on the crystal's structure and ground state.", "r²SCAN can give a metal moments that are too large, or that the real one lacks, and can choose the wrong order."], "structure": {"cell": {"a": 8.248, "c": 3.873}, "sites": [["Co", "2a", 0, 0, 0], ["Pd", "8h", 0.3368, 0.3368, 0], ["Pd", "8i", 0.3296, 0, 0]], "relaxed_in": "r²SCAN", "starting_structure": "a calculated one from the Open Quantum Materials Database", "slab": {"atoms": 45, "thickness_A": 11.2, "surface_cell": {"a": 8.25, "b": 8.23, "gamma": 59.9}}}, "values": {"surface_energy_J_per_m2": 1.55, "work_function_eV": 5.08, "tensile_surface_stress_averaged_over_directions_N_per_m": 2.2, "outer_atoms_move_out_from_slab_middle_A": {"Pd": -0.01, "Co": -0.16}, "moment_within_spheres_of_topmost_atoms_μB": {"Pd": 0.31, "Co": 2.41}, "their_moment_within_spheres_in_the_crystal_μB": {"Pd": 0.32, "Co": 2.36}}, "ground_state": {"method": "r²SCAN", "program": "dft", "energy_above_hull_meV_per_atom": 0, "magnetic_order": "ferromagnetic"}, "run_times": {"this_property": ["The learned potential PET-OMat, first guess at the structure, which DFT may not use (9 atoms): 9 s on 4 vCPUs (AMD EPYC).", "The learned potential PET-OMat, screening and relaxations of candidate slabs, 3 runs (at most 96 atoms): from 58 s (1 face) to 2.4 min (12 faces) on 16 vCPUs (AMD EPYC), summing to 4.3 min.", "r²SCAN relaxation in a fixed cell, 3 runs (spin-polarised, cell with vacuum, 4 steps): from 68 s (27 atoms, 50 k-points) to 4.1 min (54 atoms, 25 k-points) on 16 vCPUs (AMD EPYC), summing to 7.1 min.", "r²SCAN relaxation in a fixed cell (18 atoms, 60 k-points, spin-polarised, cell with vacuum, 6 steps): 8.4 min on 4 vCPUs (AMD EPYC 7R43).", "r²SCAN single point, 4 runs (spin-polarised): from 1.8 min (27 atoms, 98 k-points, cell with vacuum) to 3.8 min (54 atoms, 49 k-points, cell with vacuum) on 16 vCPUs (AMD EPYC), summing to 10 min.", "r²SCAN single point, 4 runs (spin-polarised): from 2.8 min (18 atoms, 196 k-points, cell with vacuum) to 9.5 min (9 atoms, 1,568 k-points) on 4 vCPUs (Intel Xeon), summing to 28 min.", "Together these used 8.2 vCPU-hours.", "These runs were for 4 cuts of its faces together."]}}